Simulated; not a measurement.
{"formula": "Nb3RuB7", "space_group": "Cmcm", "property": "plasma frequency and Fermi velocity", "method": {"name": "r²SCAN", "program": "The DFT code and BoltzTraP2 26.3.1", "known_error": "In our tests on 28 metals, its plasma frequencies missed the measured ones by 13% in the median and were mostly too high, most of all in the magnets Fe and FeSn, at 1.7 and 2.6 times the measured."}, "notes": ["BoltzTraP2 interpolated the bands from 1194 irreducible k-points. The sums over the Fermi surface are at 300 K, without spin–orbit coupling. The plasma frequency is Drude's, unscreened. All electrons are taken to have one mean free path λ, which isn't calculated. Correlations that make electrons heavier are left out."], "values": {"plasma_frequency_eV": 3.86, "rms_fermi_velocity_1e5_m_per_s": 4.66, "resistivity_times_mean_free_path_1e-16_ohm_m2": 16.7, "lowest_plasma_frequency_eV": 3.46, "highest_plasma_frequency_eV": 4.17, "resistivity_times_mean_free_path_along_best_axis_1e-16_ohm_m2": 14.3, "resistivity_times_mean_free_path_along_worst_axis_1e-16_ohm_m2": 21.7}, "structure": {"cell": {"a": 3.254, "b": 14.432, "c": 8.892}, "sites": [["Nb", "4c", 0, 0.2499, 0.25], ["Nb", "8f", 0, 0.1084, 0.5548], ["Ru", "4c", 0, 0.0486, 0.25], ["B", "4c", 0, 0.4294, 0.25], ["B", "8f", 0, 0.2721, 0.5335], ["B", "8f", 0, 0.3657, 0.6493], ["B", "8f", 0, 0.4862, 0.5917]], "relaxed_in": "r²SCAN", "starting_structure": "a calculated one from the Alexandria database"}, "ground_state": {"method": "r²SCAN", "program": "dft", "energy_above_hull_meV_per_atom": 69, "magnetic_order": "none"}, "notes_on_the_results": {"notes": ["The plasma frequency is 4.17 eV along c, 3.91 along a and 3.46 along b, with a root mean square of 3.86. On their own k-mesh, these sums have 0.25 states per eV and atom at the Fermi level.", "The resistivity times λ is 14.3 × 10⁻¹⁶ Ω m² along c, 15.8 along a and 21.7 along b, with a harmonic mean of 16.7."]}, "run_times": {"this_property": ["r²SCAN single point with band energies, 7 runs (22 atoms, 240 k-points): from 9 s (bands at 88 k-points) to 36 s (bands at 1,194 k-points) on 16 vCPUs (AMD EPYC), summing to 2.4 min.", "BoltzTraP2, band interpolation and Boltzmann transport, 4 runs (22 atoms): from 6 s (9 bands, 88 irreducible k-points) to 10 s (10 bands, 1,194 irreducible k-points) on 4 vCPUs (Intel Xeon), summing to 32 s.", "Together these used 41 vCPU-minutes."]}}